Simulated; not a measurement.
{"formula": "Ho6CoBi2", "space_group": "P-62m", "property": "magnetic ground state among collinear orders", "method": {"name": "r²SCAN+rVV10", "program": "our DFT code", "known_error": "On metals of V to Ni other than oxides and halides in our tests, it told rightly whether a magnet has a net moment or is an antiferromagnet in 82 of 96, made strong magnets' net moments 14% too large on average, and gave moments to 13 of 22 that have no magnetic order. Its competing phases and elements may have used one too. Put on one zero, their energies agreed within 0.13 meV per atom in nine of ten, but about one magnetic run in fifty ended in another state."}, "notes": ["The moments are spins alone, and a site's is that within a sphere whose radius is about 0.4 of its atom's shortest bond.", "A label such as Ho1 counts that element's sites, in the structure's order.", "The values with spin–orbit coupling rest on a further run, with no atom moved and the spins started along c. All the others leave it out. That run, and the one without it on the same k-points, are VASP's in r²SCAN, since our DFT code can't add it with our PAW files that hold 4f electrons in the core. VASP's hold them there too.", "The polarisation is averaged over about 0.1 eV.", "Moments that are too large can reverse the polarisation's sign, as they do in iron.", "Ho is calculated as trivalent, with its 4f electrons held in the core, so their moment and levels are left out. Its PAW file is pslibrary's, regenerated with an added f projector that was set by agreement with VASP.", "r²SCAN puts the magnetic metals Cr, Fe and Co too low in energy beside many of their compounds, so one that has been made can seem unstable, most of all where that element is among its competing phases.", "In our tests, without rVV10, r²SCAN made most magnetic metals' net moments too large, a few by over half. A weak moment can be several times too large, and even a large one may not be real.", "The ground state's values with spin–orbit coupling are our DFT code's without it, plus the changes that VASP finds in r²SCAN, since our DFT code can't add it with our PAW files that hold 4f electrons in the core."], "caution": "Some of these results are doubtful; see the notes after them.", "values": {"magnetic_order_without_4f_moments": "ferromagnetic", "kind_of_order_is_decided_in_this_method": true, "net_moment_without_4f_moments_μB_per_formula_unit": 3.19, "magnetisation_without_4f_moments_T": 0.15, "site_moments_without_4f_moments_μB": {"Ho1": 0.22, "Ho2": 0.05, "Co": 1.15}, "spin_polarisation_at_fermi_level_percent_without_4f_moments": 25, "with_spin_orbit": {"sizes_of_spin_moments_without_4f_moments_μB": {"Ho": {"from": 0.06, "to": 0.22}, "Co": 1.11}, "net_spin_moment_without_4f_moments_μB_per_formula_unit": 3.21}, "without_it_on_the_same_k_points": {"sizes_of_spin_moments_without_4f_moments_μB": {"Ho": {"from": 0.05, "to": 0.21}, "Co": 1.17}, "net_spin_moment_without_4f_moments_μB_per_formula_unit": 3.18}, "list_of_orders": [{"order": "parallel spins", "energy_meV_per_magnetic_atom": 0}, {"order": "spins opposed in none of the Co–Co pairs at 4.09 Å and 1/3 at 8.24 Å", "energy_meV_per_magnetic_atom": 51}, {"order": "spins opposed in none of the Co–Co pairs at 4.09 Å and 2/3 at 8.24 Å", "energy_meV_per_magnetic_atom": 82}, {"order": "spins opposed in all of the Co–Co pairs at 4.09 Å and none at 8.24 Å", "energy_meV_per_magnetic_atom": 191}]}, "structure": {"cell": {"a": 8.237, "c": 4.09}, "sites": [["Ho", "3f", 0.3938, 0, 0], ["Ho", "3g", 0.7653, 0, 0.5], ["Co", "1a", 0, 0, 0], ["Bi", "2d", "1/3", "2/3", 0.5]], "relaxed_in": "r²SCAN+rVV10", "starting_structure": "a calculated one from the Materials Project"}, "ground_state": {"method": "r²SCAN+rVV10", "program": "our DFT code", "energy_above_hull_meV_per_atom": 18}, "notes_on_the_results": {"notes": ["By their coarse meshes of k-points, the list's energies can be several meV off.", "This is the lowest state found from six collinear starts. The list's distances and energies, per Co, are from rougher runs with fewer k-points, on the structure relaxed from parallel spins. With the two compared states relaxed and with the full k-points, the best other state of short period lies 66 meV per Co higher. An order that turns over less often, as with two layers up and two down, lies closer to parallel spins, at +51 meV per Co in the rougher runs, but isn't counted as the best other state. The list leaves out further states, from +196 up.", "Its lanthanide's own metal may have a lower magnetic order or stacking than we have counted, which could raise the energy above the hull slightly."]}}